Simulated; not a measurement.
{"material": "Al(001) on Hf-ended HfB₂(0001) (aluminium diboride structure)", "family": "metal films on borides", "design": {"metal": "Al(001)", "substrate": "HfB2(0001):Hf"}, "interface": "Al(001) on Hf-ended HfB₂(0001) (aluminium diboride structure)", "metal_structure": "fcc", "model": "A clean film on a clean face, at 0 K. It is strained to a common cell with at least six of its atoms to a layer, and never to a smaller one or a multiple of that, even where the two lattices match, so it usually meets the face at many different sites. The work of adhesion is the work to part them, or twice the metal's surface energy if that is less. The contact angle follows from it by the Young–Dupré equation.", "method": "r²SCAN+rVV10 with PAW at 450 eV, in the DFT code. The learned potential PET-MAD searched for the face's reconstruction and the film's placing, and DFT relaxed the lowest that it found, with the ceramic's lower half held and the film's outer layers rigid. There is no dipole correction. Each material's crystal and surface energy, and an insulator's band edges, were calculated once beforehand, and aren't among this design's timed runs.", "check_against_measurements": {"summary": "The work of adhesion was compared with published wetting, mostly read at second hand (Samsonov 1973, Passerone 2006 and 2007, and others). Nearly all is of liquid drops, whose works were divided by 0.78, the median ratio of the liquids' measured tensions to the calculated surface energies. On 18 pairs, changes were 1.21 J/m² off, against 1.36 for predicting none. All 18 were calculated to wet fully, though 13 were measured at over 90°, perhaps on oxidised faces. Each value is then twice the metal's surface energy, whatever the substrate. With one disputed pair, Cu on TiB₂, the method is no better than predicting no change. The height is unchecked. Those pairs are all on TiB₂, ZrB₂ and HfB₂, so the other borides are unchecked, as are films of Sb, Bi and compounds.", "properties": {"work of adhesion": {"bar": "missed, with an error in a change of 1.21 J/m² where at most 0.45 was allowed, and 55% of signs right where 80% were needed", "least_change_taken_as_resolved": "1.3 J/m²"}}}, "work_of_adhesion_J_per_m2": 2.39, "work_to_part_J_per_m2": 4.05, "work_to_part_before_sides_relax_J_per_m2": 4.09, "work_to_part_by_PET_MAD_J_per_m2": 4.05, "given_back_as_sides_relax_J_per_m2": {"film": 0.01, "ceramic": 0.03}, "contact_angle_degrees": 0, "metal_surface_energy_J_per_m2": 1.2, "ceramic_surface_energy_mean_of_both_faces_J_per_m2": 4.41, "first_layer_above_highest_ceramic_atom_angstrom": 2.32, "first_layer_to_nearest_ceramic_atom": {"Al–Hf": {"least_angstrom": 2.78, "mean_angstrom": 2.8, "film_atoms": 10, "film_atoms_near_the_least": 10, "near_means_within_angstrom": 0.35}, "Al–B": {"least_angstrom": 4.08, "mean_angstrom": 4.11, "film_atoms": 10, "film_atoms_near_the_least": 10, "near_means_within_angstrom": 0.35}}, "in_the_top_angstrom_of_a_cell_of_the_bare_face": "1 Hf", "area_angstrom2": 76.5, "film_principal_strains": [-0.0006, -0.0384], "angle_as_laid_between_film_shortest_in_plane_bond_and_face_shortest_repeat_degrees": 0.0, "k_mesh": [5, 2, 1], "structure_relaxed_by_PET_MAD": {"cell_angstrom": [[4.699, 2.713, 0.0], [-9.397, 10.851, 0.0], [0.0, 0.0, 28.06]], "elements": ["Hf", "Hf", "Hf", "Hf", "Hf", "Hf", "Hf", "Hf", "Hf", "B", "B", "B", "B", "B", "B", "B", "B", "B", "B", "B", "B", "B", "B", "B", "B", "B", "B", "Hf", "Hf", "Hf", "Hf", "Hf", "Hf", "Hf", "Hf", "Hf", "B", "B", "B", "B", "B", "B", "B", "B", "B", "B", "B", "B", "B", "B", "B", "B", "B", "B", "Hf", "Hf", "Hf", "Hf", "Hf", "Hf", "Hf", "Hf", "Hf", "B", "B", "B", "B", "B", "B", "B", "B", "B", "B", "B", "B", "B", "B", "B", "B", "B", "B", "Al", "Al", "Al", "Al", "Al", "Al", "Al", "Al", "Al", "Al", "Al", "Al", "Al", "Al", "Al", "Al", "Al", "Al", "Al", "Al", "Al", "Al", "Al", "Al", "Al", "Al", "Al", "Al", "Al", "Al", "Al", "Al", "Al", "Al", "Al", "Al", "Al", "Al", "Al", "Al"], "positions_angstrom": [[-6.264, 10.856, 13.999], [-4.682, 8.116, 14.019], [-3.141, 10.872, 14.128], [-3.105, 5.384, 14.056], [-1.589, 8.183, 14.103], [-1.541, 2.675, 14.102], [-0.024, 5.473, 14.055], [-9.386, 10.837, 14.128], [1.552, 2.744, 14.018], [-6.268, 9.039, 12.365], [-4.697, 6.323, 12.364], [-3.13, 9.05, 12.363], [-3.128, 3.613, 12.362], [-1.57, 6.34, 12.362], [3.138, 3.619, 12.362], [-0.008, 3.626, 12.362], [-4.693, 11.761, 12.361], [-7.838, 11.759, 12.364], [-4.692, 9.948, 12.365], [-3.126, 7.23, 12.363], [-1.573, 9.949, 12.363], [-1.563, 4.516, 12.362], [-0.005, 7.242, 12.362], [-0.003, 1.805, 12.362], [1.564, 4.533, 12.362], [-7.837, 9.945, 12.362], [-6.262, 12.668, 12.364], [-6.265, 10.853, 10.627], [-4.698, 8.139, 10.626], [-3.133, 10.853, 10.621], [-3.132, 5.426, 10.624], [-1.568, 8.142, 10.622], [-1.566, 2.714, 10.622], [-0.002, 5.43, 10.624], [-0.0, 0.002, 10.621], [1.565, 2.717, 10.625], [-6.265, 9.042, 8.891], [-4.698, 6.33, 8.891], [-3.132, 9.042, 8.891], [-3.132, 3.617, 8.891], [-1.566, 6.33, 8.891], [3.132, 3.617, 8.891], [0.0, 3.617, 8.891], [-4.698, 11.755, 8.891], [1.566, 0.904, 8.891], [-4.698, 9.947, 8.891], [-3.132, 7.234, 8.891], [-6.265, 7.234, 8.891], [-1.566, 4.521, 8.891], [0.0, 7.234, 8.891], [0.0, 1.808, 8.891], [1.566, 4.521, 8.891], [-7.831, 9.947, 8.891], [3.132, 1.808, 8.891], [-6.265, 10.851, 7.114], [-4.698, 8.138, 7.114], [-3.132, 10.851, 7.114], [-3.132, 5.425, 7.114], [-1.566, 8.138, 7.114], [-1.566, 2.713, 7.114], [-0.0, 5.425, 7.114], [0.0, 0.0, 7.114], [1.566, 2.713, 7.114], [-6.264, 9.043, 5.5], [-4.698, 6.33, 5.5], [-3.132, 9.043, 5.5], [-3.132, 3.617, 5.5], [-1.566, 6.33, 5.5], [3.133, 3.617, 5.5], [0.001, 3.617, 5.5], [-4.698, 11.755, 5.5], [1.567, 0.905, 5.5], [-4.699, 9.946, 5.5], [-3.133, 7.233, 5.5], [-1.567, 9.946, 5.5], [-1.567, 4.521, 5.5], [-0.001, 7.233, 5.5], [-0.001, 1.808, 5.5], [1.566, 4.521, 5.5], [-7.832, 9.946, 5.5], [3.132, 1.808, 5.5], [0.073, 7.98, 16.437], [-1.343, 10.419, 16.435], [-2.762, 12.874, 16.426], [-4.182, 15.333, 16.433], [-5.587, 17.78, 16.437], [2.421, 9.365, 16.439], [1.034, 11.806, 16.439], [-5.072, 11.539, 16.431], [-6.488, 13.982, 16.438], [-7.909, 16.408, 16.438], [-0.403, 6.113, 18.49], [-1.81, 8.556, 18.478], [-3.214, 10.995, 18.465], [-4.62, 13.426, 18.465], [-6.03, 15.862, 18.478], [1.956, 7.452, 18.492], [0.546, 9.899, 18.501], [-0.864, 12.345, 18.499], [-2.275, 14.786, 18.498], [-3.689, 17.23, 18.498], [0.075, 8.006, 20.565], [-1.334, 10.448, 20.565], [-2.744, 12.889, 20.565], [-4.153, 15.331, 20.565], [-5.563, 17.772, 20.565], [2.425, 9.363, 20.565], [1.015, 11.804, 20.565], [-5.093, 11.533, 20.565], [-6.502, 13.974, 20.565], [-7.912, 16.416, 20.565], [-0.394, 6.107, 22.56], [-1.804, 8.549, 22.56], [-3.214, 10.99, 22.56], [-4.623, 13.432, 22.56], [-6.033, 15.873, 22.56], [1.955, 7.464, 22.56], [0.545, 9.905, 22.56], [-0.864, 12.347, 22.56], [-2.274, 14.788, 22.56], [-3.683, 17.229, 22.56]]}, "structure_relaxed_by_DFT": {"cell_angstrom": [[4.699, 2.713, 0.0], [-9.397, 10.851, 0.0], [0.0, 0.0, 28.06]], "elements": ["Hf", "Hf", "Hf", "Hf", "Hf", "Hf", "Hf", "Hf", "Hf", "B", "B", "B", "B", "B", "B", "B", "B", "B", "B", "B", "B", "B", "B", "B", "B", "B", "B", "Hf", "Hf", "Hf", "Hf", "Hf", "Hf", "Hf", "Hf", "Hf", "B", "B", "B", "B", "B", "B", "B", "B", "B", "B", "B", "B", "B", "B", "B", "B", "B", "B", "Hf", "Hf", "Hf", "Hf", "Hf", "Hf", "Hf", "Hf", "Hf", "B", "B", "B", "B", "B", "B", "B", "B", "B", "B", "B", "B", "B", "B", "B", "B", "B", "B", "Al", "Al", "Al", "Al", "Al", "Al", "Al", "Al", "Al", "Al", "Al", "Al", "Al", "Al", "Al", "Al", "Al", "Al", "Al", "Al", "Al", "Al", "Al", "Al", "Al", "Al", "Al", "Al", "Al", "Al", "Al", "Al", "Al", "Al", "Al", "Al", "Al", "Al", "Al", "Al"], "positions_angstrom": [[-6.266, 10.849, 14.01], [-4.689, 8.117, 14.023], [-3.142, 10.864, 14.107], [-3.113, 5.389, 14.056], [-1.587, 8.172, 14.088], [-1.548, 2.677, 14.089], [-0.021, 5.46, 14.055], [-9.391, 10.836, 14.107], [1.554, 2.731, 14.022], [-6.268, 9.038, 12.37], [-4.699, 6.325, 12.372], [-3.132, 9.045, 12.371], [-3.13, 3.613, 12.373], [-1.568, 6.333, 12.373], [3.136, 3.615, 12.371], [-0.004, 3.618, 12.372], [-4.696, 11.756, 12.37], [-7.835, 11.753, 12.37], [-4.696, 9.946, 12.37], [-3.13, 7.231, 12.372], [-1.572, 9.947, 12.371], [-1.565, 4.516, 12.373], [-0.004, 7.237, 12.373], [-0.002, 1.804, 12.371], [1.565, 4.525, 12.373], [-7.835, 9.944, 12.37], [-6.263, 12.661, 12.37], [-6.265, 10.85, 10.643], [-4.698, 8.136, 10.644], [-3.133, 10.851, 10.643], [-3.132, 5.423, 10.645], [-1.567, 8.139, 10.644], [-1.566, 2.711, 10.644], [-0.002, 5.427, 10.645], [-0.0, -0.001, 10.643], [1.565, 2.714, 10.644], [-6.265, 9.042, 8.891], [-4.698, 6.33, 8.891], [-3.132, 9.042, 8.891], [-3.132, 3.617, 8.891], [-1.566, 6.33, 8.891], [3.132, 3.617, 8.891], [0.0, 3.617, 8.891], [-4.698, 11.755, 8.891], [1.566, 0.904, 8.891], [-4.698, 9.947, 8.891], [-3.132, 7.234, 8.891], [-6.265, 7.234, 8.891], [-1.566, 4.521, 8.891], [0.0, 7.234, 8.891], [0.0, 1.808, 8.891], [1.566, 4.521, 8.891], [-7.831, 9.947, 8.891], [3.132, 1.808, 8.891], [-6.265, 10.851, 7.114], [-4.698, 8.138, 7.114], [-3.132, 10.851, 7.114], [-3.132, 5.425, 7.114], [-1.566, 8.138, 7.114], [-1.566, 2.713, 7.114], [0.0, 5.425, 7.114], [0.0, 0.0, 7.114], [1.566, 2.713, 7.114], [-6.264, 9.043, 5.5], [-4.698, 6.33, 5.5], [-3.132, 9.043, 5.5], [-3.132, 3.617, 5.5], [-1.566, 6.33, 5.5], [3.133, 3.617, 5.5], [0.001, 3.617, 5.5], [-4.698, 11.755, 5.5], [1.567, 0.905, 5.5], [-4.699, 9.946, 5.5], [-3.133, 7.233, 5.5], [-1.567, 9.946, 5.5], [-1.567, 4.521, 5.5], [-0.001, 7.233, 5.5], [-0.001, 1.808, 5.5], [1.566, 4.521, 5.5], [-7.832, 9.946, 5.5], [3.132, 1.808, 5.5], [0.072, 8.008, 16.437], [-1.35, 10.433, 16.43], [-2.766, 12.875, 16.428], [-4.171, 15.322, 16.431], [-5.562, 17.766, 16.437], [2.444, 9.358, 16.437], [1.038, 11.804, 16.43], [-5.072, 11.544, 16.427], [-6.489, 13.993, 16.429], [-7.905, 16.433, 16.436], [-0.396, 6.113, 18.48], [-1.808, 8.553, 18.457], [-3.217, 10.99, 18.439], [-4.623, 13.428, 18.439], [-6.028, 15.867, 18.456], [1.961, 7.458, 18.48], [0.548, 9.901, 18.498], [-0.865, 12.343, 18.511], [-2.274, 14.787, 18.511], [-3.683, 17.232, 18.498], [0.072, 8.003, 20.519], [-1.337, 10.445, 20.519], [-2.747, 12.886, 20.519], [-4.156, 15.328, 20.519], [-5.566, 17.769, 20.519], [2.422, 9.36, 20.519], [1.012, 11.801, 20.519], [-5.096, 11.53, 20.519], [-6.505, 13.971, 20.519], [-7.915, 16.413, 20.519], [-0.397, 6.104, 22.514], [-1.807, 8.546, 22.514], [-3.216, 10.987, 22.514], [-4.626, 13.429, 22.514], [-6.036, 15.87, 22.514], [1.952, 7.461, 22.514], [0.542, 9.902, 22.514], [-0.867, 12.344, 22.514], [-2.277, 14.785, 22.514], [-3.686, 17.226, 22.514]]}, "work_of_adhesion_is_capped": "The calculated work to part is larger than the metal's own work of cohesion, so the work of adhesion is the latter. The work to part is the interface's, and a margin of under about 0.1 J/m² doesn't settle which would break first.", "run_times": ["search of a film's placings with PET-MAD (121 atoms): 53 s on 16 vCPUs (AMD EPYC).", "r²SCAN+rVV10 relaxation of a slab, 5 runs (40 to 121 atoms): 34 to 267 s each on 16 vCPUs (AMD EPYC, Intel Xeon)."]}